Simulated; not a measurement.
{"formula": "Sr2ZnBiSb", "space_group": "Cmc2_1", "property": "refractive index and optical absorption", "method": {"name": "r²SCAN+rVV10 by independent particles, moved to HSE06's gap, without excitons, local fields, phonons or spin–orbit coupling", "program": "dft", "known_error": "In our test on PbTe, whose gap spin–orbit coupling nearly closes, this method falsely made it a solar cell of 28% efficiency."}, "notes": ["If p, d or f levels of Bi and Sb form a band edge, spin–orbit coupling mixes them, which can brighten a weak or forbidden transition, though not one that parity forbids, and can shrink the spread between polarisations.", "The onsets share the error of HSE06's gap. In our tests on 56 compounds of Tl, Pb or Bi, HSE06 without spin–orbit coupling missed the measured gap by 0.5 eV on average, and was usually too wide.", "The remaining notes are on the crystal's structure and ground state.", "The ground state's two gaps alone don't show whether spin–orbit coupling has inverted the bands.", "Without spin–orbit coupling, the gap in r²SCAN+rVV10 of a compound of Pb, Bi or Po can be far wider than the real one, as it is in PbTe and Bi₂Te₃.", "With spin–orbit coupling a gap in r²SCAN+rVV10 is usually too narrow, unless the bands are inverted, so it needn't be nearer the real one than the gap without."], "caution": "Some of these results are doubtful; see the notes after them.", "values": {"refractive_index_at_long_wavelengths": 3.35, "electronic_permittivity": 11.3, "refractive_index_at_589_nm": 4.16, "refractive_index_at_589_nm_by_polarisation": {"along a": 4.26, "along b": 4.01, "along c": 4.21}, "birefringence_at_long_wavelengths": 0.039, "birefringence_at_589_nm": 0.253, "abbe_number": null, "onset_of_direct_absorption_at_1_per_μm_eV": 0.99, "onset_above_band_gap_eV": 0.19, "onset_of_direct_absorption_at_10_per_μm_eV": 2.02, "direct_absorption_at_589_nm_per_μm": 13, "efficiency_of_an_ideal_solar_cell_0.5_μm_thick_by_direct_absorption_percent": 23.4}, "structure": {"cell": {"a": 4.679, "b": 17.46, "c": 7.987}, "sites": [["Sr", "4a", 0, 0.0253, 0], ["Sr", "4a", 0, 0.2111, 0.3285], ["Zn", "4a", 0, 0.4117, 0.1529], ["Bi", "4a", 0, 0.4302, 0.7851], ["Sb", "4a", 0, 0.1632, 0.7295]], "relaxed_in": "r²SCAN+rVV10", "starting_structure": "a calculated one from the Open Quantum Materials Database"}, "ground_state": {"method": "r²SCAN+rVV10", "program": "dft", "energy_above_hull_meV_per_atom": 24, "magnetic_order": "none"}, "notes_on_the_results": {"notes": ["Spin–orbit coupling takes much of HSE06's gap, so this spectrum, which lacks it, may be far from the real one.", "Every transition is moved up by 0.23 eV, which makes the least direct gap 0.80 eV, as in HSE06. That is also its band gap.", "The transition across r²SCAN+rVV10's least direct gap, at Γ, is weak: its Kane energy 2|p|²/m is 0.67 eV, as a mean over polarisations (2.0 along a, 0.00 along b and 0.00 along c). The first transition at that point whose mean Kane energy is 1 eV or more lies 0.12 eV higher.", "Some polarisation reaches 1 per μm at 0.93 eV, and at 1.14 eV all of them do, a spread of 0.21 eV. By axis, it is first reached at 1.14 eV along a, 0.93 eV along b and 1.01 eV along c.", "Up to 8 eV, the mean ε₂, smoothed by 0.1 eV, has a peak of 18 at 2.9 eV.", "Light of 589 nm lies above the direct gap, so the index there is the real part of a complex one, which we haven't tested and which can change fast with the wavelength. The mean index rises by 0.6065 from 656 to 486 nm, for an Abbe number of 5.2, which doesn't count, since the crystal absorbs at or near those wavelengths.", "Sunlight (AM1.5G) offers 54.4 mA/cm² above the band gap of 0.80 eV, of which a film 500 nm thick on a mirror, with no reflection at its front, absorbs 49.2. With only the radiative loss of a perfect absorber with that gap, a film's efficiency would be 23.4%.", "Spin–orbit coupling, which is left out, narrows the least direct gap by 0.36 eV, and may move the onsets by as much. A solar cell's efficiency could be far from this one.", "Spin–orbit coupling may invert these bands, which would make this spectrum's edge false."]}, "run_times": {"this_property": ["HSE06 single point with band energies (10 atoms, 48 k-points, bands at 3 k-points): 43 s on 16 vCPUs (AMD EPYC).", "r²SCAN+rVV10 single point with independent-particle optics, 2 runs (10 atoms, 144 k-points): 72 s (1 k-point for the optics, 37 empty bands) and 17 min (77 empty bands, k·p interpolation between the k-points) on 4 vCPUs (AMD EPYC).", "Together these used 85 vCPU-minutes."]}}